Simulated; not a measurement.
{"formula": "C12H8Cl2N2O5", "space_group": "Cc", "property": "orbital make-up of the electronic states", "method": {"name": "r²SCAN+rVV10, with Löwdin's projections of the states", "program": "our DFT code", "known_error": "In our tests on 61 crystals, our DFT code and VASP agreed within 0.05 eV on a centre and 1 point on a share nine times in ten, but another choice of orbitals often changes a share by 10 to 60% of itself, and typically moves a centre by 0.1 eV, or by 0.3 for an early metal's d and 0.7 for a metal's p."}, "notes": ["Our DFT code projects the states on free atoms' orbitals, made orthogonal by Löwdin's method, and our own script averages over energy, so counts and shares are approximate.", "A shell's centre is the mean energy of the middle 80% of its filled states, over all its element's atoms, and its marks are the means around their 10% and 90% points. Its count includes its share of the bonds, so a formally empty shell has one too.", "Energies are from the valence-band top, and states are counted down to −12 eV. A shell may have gaps between its marks, so its centre is a mean and needn't be a level. Weight in a distant band can pull a mark far out, and the centre too.", "The shares of the highest filled and the lowest empty state are means over any states that are degenerate with them. Those within 0.3 eV can differ, since a flatter band nearby can outweigh that state.", "The rest of the states lies in shells that aren't named, such as most elements' outer s, or in no orbital, as between the atoms."], "caution": "Some of these results are doubtful; see the notes after them.", "values": {"filled_shells": {"C 2p": {"electrons_per_atom": 2.3, "centre_eV": -5.83, "lower_mark_eV": -9.5, "upper_mark_eV": -1.8}, "H 1s": {"electrons_per_atom": 0.5, "centre_eV": -7.35, "lower_mark_eV": -10.4, "upper_mark_eV": -4.5}, "O 2p": {"electrons_per_atom": 4.6, "centre_eV": -4.01, "lower_mark_eV": -8.0, "upper_mark_eV": -1.1}, "N 2p": {"electrons_per_atom": 3.5, "centre_eV": -6.27, "lower_mark_eV": -10.2, "upper_mark_eV": -1.6}, "Cl 3p": {"electrons_per_atom": 5.0, "centre_eV": -3.59, "lower_mark_eV": -6.8, "upper_mark_eV": -1.6}}, "shares_within_0.3_eV_of_the_valence_band_top_percent": {"C 2p": 51, "O 2p": 25, "Cl 3p": 21, "the rest": 2}, "shares_within_0.3_eV_of_the_conduction_band_bottom_percent": {"C 2p": 53, "O 2p": 40, "N 2p": 3, "the rest": 3}, "shares_of_the_highest_filled_state_percent": {"C 2p": 51, "O 2p": 25, "Cl 3p": 22, "the rest": 2}, "shares_of_the_lowest_empty_state_percent": {"C 2p": 54, "O 2p": 36, "N 2p": 6, "Cl 3p": 1, "the rest": 3}}, "structure": {"cell": {"a": 12.811, "b": 13.451, "c": 6.915, "beta": 90.69}, "sites": [["C", "4a", 0, 0.0895, 0], ["C", "4a", 0.0328, 0.2112, 0.5833], ["C", "4a", 0.0458, 0.4097, 0.68], ["C", "4a", 0.0714, 0.2765, 0.1603], ["C", "4a", 0.1057, 0.0997, 0.0684], ["C", "4a", 0.1242, 0.2473, 0.6626], ["C", "4a", 0.131, 0.3475, 0.7133], ["C", "4a", 0.1396, 0.1853, 0.1529], ["C", "4a", 0.2305, 0.3812, 0.8104], ["C", "4a", 0.4269, 0.3187, 0.5068], ["C", "4a", 0.4555, 0.1304, 0.101], ["C", "4a", 0.4682, 0.2318, 0.5901], ["H", "4a", 0.0205, 0.1345, 0.5394], ["H", "4a", 0.047, 0.4881, 0.7159], ["H", "4a", 0.1904, 0.199, 0.687], ["H", "4a", 0.2021, 0.4703, 0.2573], ["H", "4a", 0.2472, 0.257, 0.2921], ["H", "4a", 0.3193, 0.4974, 0.3737], ["H", "4a", 0.3852, 0.088, 0.0742], ["H", "4a", 0.3839, 0.2576, 0.9968], ["O", "4a", 0.1126, 0.3528, 0.229], ["O", "4a", 0.2334, 0.192, 0.2288], ["O", "4a", 0.288, 0.3167, 0.8825], ["O", "4a", 0.3385, 0.3301, 0.4345], ["O", "4a", 0.4645, 0.4885, 0.4348], ["N", "4a", 0.2502, 0.4779, 0.8158], ["N", "4a", 0.4514, 0.2271, 0.0568], ["Cl", "4a", 0.1878, -0.0007, 0.0463], ["Cl", "4a", 0.3902, 0.127, 0.6034]], "relaxed_in": "r²SCAN+rVV10", "starting_structure": "a measured one from the Crystallography Open Database"}, "ground_state": {"method": "r²SCAN+rVV10", "program": "our DFT code", "energy_above_hull_meV_per_atom": 289, "magnetic_order": "none"}, "notes_on_the_results": {"notes": ["What a shell has below the lowest energy that is counted, as in the 2s bands of N, O and F, is left out, so its count can be short. That limit may run through a band here, so the marks and centres of H 1s and N 2p may depend on it.", "The remaining notes are on the crystal's structure and ground state.", "In our tests on crystals of molecules, so narrow a gap in r²SCAN+rVV10 was typically 25 to 40% narrower than HSE06's, which may itself be too narrow."]}, "run_times": {"this_property": ["Our DFT code, r²SCAN+rVV10 single point with density of states (58 atoms, 36 k-points, 288-point k-mesh for the density of states): 3.1 min on 16 vCPUs (AMD EPYC)."]}}